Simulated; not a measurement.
{"formula": "La2PdO4", "space_group": "I4/mmm", "property": "surface energy and work function", "of": {"face": "(1 0 3)", "termination": "half a plane of O, with O at 0.73 Å and La at 1.32 Å beneath it as cut"}, "method": {"name": "r²SCAN on a slab", "program": "dft", "known_error": "In our r²SCAN tests, work functions were 0.2 eV too low on average and up to 0.7 (37 faces of 16 crystals), and five elements' mean surface energies within 21% of measurement; compounds' are untested."}, "notes": ["The surface stress is rough: in our test on one face of a metal, it went from 0.8 to 1.9 N/m with the mesh and the thickness.", "The cut leaves half of one plane on each side, and a face that ends in a whole plane can have very different values.", "The cut breaks 16.8 La–O (2.39 to 2.78 Å) and 2.8 Pd–O (2.03 Å) bonds per nm², for the two new faces together.", "The slab is bare and stoichiometric. A learned potential (PET-OMat) chose its cut and starting positions, from which r²SCAN relaxed it. A reconstruction may have been missed, and no other thickness was tried.", "The remaining notes are on the crystal's structure and ground state.", "A real form can lie above another if it is made at high pressure or temperature. DFT can also misrank two forms, as r²SCAN puts rutile above anatase, and hcp Co above bcc."], "caution": "The crystal's structure or ground state is in some doubt; see the notes after the results.", "values": {"surface_energy_J_per_m2": 1.03, "work_function_eV": 4.73, "tensile_surface_stress_averaged_over_directions_N_per_m": 1.2, "outer_atoms_move_out_from_slab_middle_A": {"O": -0.37}}, "structure": {"cell": {"a": 4.065, "c": 12.587}, "sites": [["La", "4e", 0, 0, 0.3493], ["Pd", "2a", 0, 0, 0], ["O", "4c", 0, 0.5, 0], ["O", "4d", 0, 0.5, 0.25]], "relaxed_in": "r²SCAN", "starting_structure": "a measured one from the Crystallography Open Database", "slab": {"atoms": 56, "thickness_A": 11.7, "surface_cell": {"a": 4.06, "b": 17.53, "gamma": 90.0}}}, "ground_state": {"method": "r²SCAN", "program": "dft", "energy_above_hull_meV_per_atom": 43, "magnetic_order": "none"}, "notes_on_the_results": {"notes": ["Another cut of this face gives 1.1 J/m², as the mean of its two sides.", "The remaining notes are on the crystal's structure and ground state.", "Another structure of this formula, one from Alexandria in space group Cmce, lies 18 meV per atom below the crystal."]}, "run_times": {"this_property": ["The learned potential PET-OMat, first guess at the structure, which DFT may not use (7 atoms): 10 s on 4 vCPUs (AMD EPYC).", "The learned potential PET-OMat, screening and relaxations of candidate slabs, 3 runs (at most 112 atoms): from 97 s (1 face) to 10 min (12 faces) on 16 vCPUs (AMD EPYC), summing to 14 min.", "r²SCAN relaxation in a fixed cell, 6 runs (cell with vacuum): from 49 s (56 atoms, 27 k-points, 8 steps) to 1.8 min (56 atoms, 30 k-points, 6 steps) on 16 vCPUs (AMD EPYC), summing to 8.2 min.", "r²SCAN single point, 10 runs: from 31 s (14 atoms, 1,190 k-points) to 2.2 min (28 atoms, 112 k-points, cell with vacuum) on 16 vCPUs (AMD EPYC), summing to 13 min.", "r²SCAN single point, 2 runs (7 atoms): 65 s (1,904 k-points) and 85 s (2,254 k-points) on 4 vCPUs (AMD EPYC).", "Together these used 9.6 vCPU-hours.", "These runs were for 6 cuts of its faces together."]}}